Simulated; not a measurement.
{"formula": "FrNiAlF6", "space_group": "Imma", "property": "orbital make-up of the electronic states", "method": {"name": "r²SCAN+U (U = 2.4 eV on Ni), with Löwdin's projections of the states", "program": "our DFT code", "known_error": "In our tests on eleven compounds of Cr to Ni, VASP's U, which acts on other orbitals than our DFT code's, gave the d states 1 to 9 points more of the valence edge, in one made the lowest empty state another band's, and moved the d states' centre up by up to 0.4 eV and the anion's p down by up to 0.6 in the five where those were compared, while another choice of orbitals often changes a share by 10 to 60% of itself."}, "notes": ["Our DFT code projects the states on free atoms' orbitals, made orthogonal by Löwdin's method, and our own script averages over energy, so counts and shares are approximate.", "A shell's centre is the mean energy of the middle 80% of its filled states, over all its element's atoms, and its marks are the means around their 10% and 90% points. Its count includes its share of the bonds, so a formally empty shell has one too.", "What a shell has below the lowest energy that is counted, as in the 2s bands of N, O and F, is left out, so its count can be short.", "Energies are from the valence-band top, and states are counted down to −12 eV. A shell may have gaps between its marks, so its centre is a mean and needn't be a level. Weight in a distant band can pull a mark far out, and the centre too.", "The U lowers the filled states of the shell that it acts on and raises the empty ones, so these figures depend on its size.", "The shares of the highest filled and the lowest empty state are means over any states that are degenerate with them. Those within 0.3 eV can differ, since a flatter band nearby can outweigh that state.", "The rest of the states lies in shells that aren't named, such as most elements' outer s, or in no orbital, as between the atoms. Most metals' empty p shells aren't projected on, so their neighbours' counts and shares take in part of that weight.", "The values leave out spin–orbit coupling.", "The remaining notes are on the crystal's structure and ground state.", "Nearly all the compounds of Fr from which the hull is built are copies of like elements' compounds, so a missing competing phase is likelier than usual.", "In our tests on five chlorides and bromides, the gap in r²SCAN with a U was up to 1.5 eV too narrow. We have tested no fluoride, whose gap may be several eV too narrow.", "r²SCAN+U can choose the wrong magnetic order, or give one to a crystal that really has none."], "structure": {"cell": {"a": 7.058, "b": 7.262, "c": 10.13}, "sites": [["Fr", "4e", 0, 0.25, 0.6216], ["Ni", "4a", 0, 0, 0], ["Al", "4c", 0.25, 0.25, 0.25], ["F", "4e", 0, 0.25, 0.299], ["F", "4e", 0, 0.25, 0.9218], ["F", "16j", 0.2054, 0.0744, 0.1292]], "relaxed_in": "r²SCAN+U (U = 2.4 eV on Ni)", "starting_structure": "a guess, made by putting other elements into another crystal's structure, with its cell estimated from like compounds, by learned potentials and a fit to DFT's volumes"}, "values": {"filled_shells": {"Ni 3d": {"electrons_per_atom": 8.1, "centre_eV": -1.64, "lower_mark_eV": -4.7, "upper_mark_eV": -0.2}, "Al 3p": {"electrons_per_atom": 0.5, "centre_eV": -5.03, "lower_mark_eV": -6.3, "upper_mark_eV": -3.1}, "F 2p": {"electrons_per_atom": 5.7, "centre_eV": -3.35, "lower_mark_eV": -5.5, "upper_mark_eV": -1.6}}, "shares_within_0.3_eV_of_the_valence_band_top_percent": {"Ni 3d": 67, "F 2p": 31, "the rest": 1}, "shares_within_0.3_eV_of_the_conduction_band_bottom_percent": {"Ni 3d": 89, "F 2p": 8, "the rest": 3}, "shares_of_the_highest_filled_state_percent": {"Ni 3d": 60, "F 2p": 38, "the rest": 2}, "shares_of_the_lowest_empty_state_percent": {"Ni 3d": 90, "F 2p": 6, "Al 3p": 1, "the rest": 3}}, "ground_state": {"method": "r²SCAN+U", "program": "our DFT code", "energy_above_hull_meV_per_atom": 0, "magnetic_order": "antiferromagnetic"}, "run_times": {"this_property": ["Our DFT code, r²SCAN+U single point with density of states (18 atoms, 5×5×5 k-mesh, 10×10×10 k-mesh for the density of states, spin-polarised): 2.3 min on 16 vCPUs (Intel Xeon)."]}}